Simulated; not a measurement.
{"formula": "Fe3Sn", "space_group": "P6_3/mmc", "property": "phonon spectrum", "method": {"name": "harmonic phonons by finite displacements in r²SCAN", "program": "The DFT code for the forces and phonopy 4.13 for the interpolation, with our own scripts for the force constants and sums", "known_error": "In our tests on crystals that r²SCAN makes magnetic metals, the highest optical frequency at Γ, without any longitudinal shift, was typically 4% from the measured one and at worst 19% (12 crystals), but it gave a stable ferromagnet (hcp Co) a large imaginary mode in two programs."}, "notes": ["The force constants are from frozen waves at 6 distinct wavevectors, on a superlattice that is at least 10 Å across.", "The electrons are smeared by 0.15 eV, which weakens any anomaly that comes from the Fermi surface.", "The sums over the modes are given whether or not the crystal survives to each temperature, and leave out anharmonicity, thermal expansion, the electrons' part and the spins' part.", "The k-points can move a metal's low modes far: in our tests a denser mesh raised one by half in one metal, and made a large imaginary one real in another.", "An instability that the Fermi surface causes between the calculated wavevectors could be missed, as could a weak one to a uniform strain.", "The Debye temperature is that of a Debye spectrum with the same mean frequency, and can lie far from the usual one, which rests on the sound waves.", "The dispersion's lines are in the reciprocal axes of the conventional cell, and run from Γ up to the wave that doubles the primitive cell. A point with * is interpolated, which is least sure for the lowest branches, and can make a real mode imaginary.", "The values leave out spin–orbit coupling.", "The remaining notes are on the crystal's structure and ground state.", "r²SCAN puts the magnetic metals Cr, Fe and Co too low in energy beside many of their compounds, so one that has been made can seem unstable, most of all where that element is among its competing phases. r²SCAN puts grey tin, the reference for Sn, about 0.1 eV per atom too far below white tin, the metal (against the real difference in Mehl et al., arXiv:2010.07168). So a metal's formation energy can be about 0.1 eV too high for each Sn atom, as our fit to measured intermetallics also finds, with a wide scatter. That changes its energy above the hull only where elemental Sn is a competing phase.", "r²SCAN can give a metal moments that are too large, or that the real one lacks, and can choose the wrong order."], "structure": {"cell": {"a": 5.484, "c": 4.351}, "sites": [["Fe", "6h", 0.8493, 0.6986, 0.25], ["Sn", "2c", "1/3", "2/3", 0.25]], "relaxed_in": "r²SCAN", "starting_structure": "a measured one from the Crystallography Open Database"}, "values": {"has_imaginary_modes": false, "highest_frequency_cm-1": 269, "optical_frequencies_at_gamma_cm-1": [102, 102, 111, 133, 133, 135, 135, 170, 171, 176, 176, 203, 207, 212, 212, 243, 243, 243, 257, 257, 266], "frequencies_at_zone_boundary_cm-1": {"L": [60, 60, 78, 78, 138, 138, 139, 139, 158, 158, 162, 162, 170, 170, 180, 180, 201, 201, 239, 239, 251, 251, 260, 260], "M": [61, 69, 75, 85, 85, 115, 119, 126, 150, 151, 154, 164, 172, 187, 195, 202, 212, 217, 231, 235, 240, 242, 246, 255], "A": [84, 84, 84, 84, 123, 123, 139, 139, 139, 139, 174, 174, 174, 174, 192, 192, 195, 195, 249, 249, 266, 266, 266, 266]}, "dispersion_cm-1": {"(ζ, 0, 0)": {"ζ = 0": [0, 0, 0, 102, 102, 111, 133, 133, 135, 135, 170, 171, 175, 175, 203, 207, 212, 212, 243, 243, 243, 257, 257, 266], "ζ = 1/8*": [21, 21, 39, 100, 105, 109, 128, 130, 134, 136, 167, 172, 173, 180, 204, 208, 212, 214, 237, 242, 246, 253, 255, 264], "ζ = 1/4*": [40, 41, 73, 96, 102, 103, 124, 127, 130, 142, 162, 163, 180, 182, 199, 212, 215, 220, 228, 241, 241, 250, 250, 259], "ζ = 3/8*": [55, 58, 80, 89, 93, 107, 120, 127, 141, 148, 156, 162, 177, 185, 196, 208, 212, 226, 229, 229, 240, 245, 252, 254], "ζ = 1/2": [61, 69, 75, 85, 85, 115, 119, 126, 150, 151, 154, 164, 172, 187, 195, 202, 212, 217, 231, 235, 240, 242, 246, 255]}, "(ζ, ζ, 0)": {"ζ = 0": [0, 0, 0, 102, 102, 111, 133, 133, 135, 135, 170, 171, 175, 175, 203, 207, 212, 212, 243, 243, 243, 257, 257, 266], "ζ = 1/6*": [47, 48, 79, 95, 99, 101, 120, 125, 133, 146, 161, 162, 181, 183, 197, 214, 219, 221, 225, 237, 240, 247, 252, 257], "ζ = 1/4*": [64, 66, 85, 91, 93, 94, 111, 125, 141, 150, 159, 168, 179, 180, 194, 217, 220, 223, 225, 228, 235, 237, 248, 255], "ζ = 1/3*": [74, 74, 81, 81, 100, 100, 107, 123, 124, 166, 166, 171, 171, 178, 197, 218, 218, 228, 228, 228, 229, 229, 243, 257], "ζ = 1/2": [61, 69, 75, 85, 85, 115, 119, 126, 150, 151, 154, 164, 172, 187, 195, 202, 212, 217, 231, 235, 240, 242, 246, 255]}, "(0, 0, ζ)": {"ζ = 0": [0, 0, 0, 102, 102, 111, 133, 133, 135, 135, 170, 171, 175, 175, 203, 207, 212, 212, 243, 243, 243, 257, 257, 266], "ζ = 1/8*": [22, 22, 53, 105, 105, 111, 132, 132, 135, 135, 166, 172, 173, 173, 207, 209, 209, 210, 244, 244, 245, 260, 260, 261], "ζ = 1/4": [43, 43, 100, 112, 112, 112, 121, 121, 142, 142, 157, 164, 164, 176, 201, 201, 207, 222, 249, 250, 250, 250, 265, 265], "ζ = 3/8*": [63, 63, 103, 103, 117, 125, 125, 126, 151, 151, 158, 158, 163, 185, 189, 189, 203, 217, 245, 251, 259, 259, 269, 269], "ζ = 1/2": [84, 84, 84, 84, 123, 123, 139, 139, 139, 139, 174, 174, 174, 174, 192, 192, 195, 195, 249, 249, 266, 266, 266, 266]}}, "density_of_states": {"bin_width_cm-1": 20, "percent_of_modes": [0, 0, 4, 6, 7, 7, 10, 10, 12, 10, 8, 6, 18, 2]}, "mean_frequency_cm-1": 169, "mean_frequency_by_element_cm-1": {"Fe": 178, "Sn": 140}, "debye_temperature_of_the_mean_frequency_K": 323, "widest_gap_cm-1": 0, "zero_point_energy_meV_per_atom": 31.3, "vibrational_free_energy_meV_per_atom": {"50 K": 31, "100 K": 27, "200 K": 9, "298 K": -20, "600 K": -152, "1000 K": -387}, "vibrational_entropy_J_per_K_mol_atoms": {"50 K": 3.0, "100 K": 10.6, "200 K": 23.9, "298 K": 33.0, "600 K": 49.8, "1000 K": 62.4}, "isochoric_heat_capacity_J_per_K_mol_atoms": {"50 K": 6.6, "100 K": 15.6, "200 K": 21.8, "298 K": 23.5, "600 K": 24.6, "1000 K": 24.8}, "isochoric_specific_heat_at_298_K_J_per_g_K": 0.328, "mean_on_site_force_constant_N_per_m": {"Fe": 117, "Sn": 157}, "rms_displacement_along_one_axis_at_298_K_Å": {"Fe": 0.09, "Sn": 0.076}, "rms_displacement_along_one_axis_at_0_K_Å": {"Fe": 0.045, "Sn": 0.035}, "rms_displacement_by_axis_at_298_K_Å": {"Fe": {"c": 0.08, "perpendicular to c": 0.095}, "Sn": {"c": 0.084, "perpendicular to c": 0.072}}}, "ground_state": {"method": "r²SCAN", "program": "dft", "energy_above_hull_meV_per_atom": 64, "magnetic_order": "ferromagnetic"}, "notes_on_the_results": {"notes": ["The zone's boundary is listed only where a wave doubles the cell. The softest mode there has 69% of its kinetic energy on Fe and 31% on Sn. Fe moves furthest.", "The spectrum has no gap wider than 6 cm⁻¹.", "The forces are those of its calculated ferromagnetic order at 0 K."]}, "run_times": {"this_property": ["r²SCAN single point (8 atoms, 1,200 k-points, spin-polarised): 32 s on 4 vCPUs (AMD EPYC).", "r²SCAN single point, 14 runs (spin-polarised): from 51 s (8 atoms, 1,200 k-points) to 3.7 min (16 atoms, 600 k-points) on 16 vCPUs (AMD EPYC), summing to 36 min.", "r²SCAN single point, 6 runs (32 atoms, 300 k-points, spin-polarised): 6.7 to 10 min each on 32 vCPUs (AMD EPYC), summing to 47 min.", "phonopy, phonon spectrum and thermal properties from given force constants (8 atoms): 2 s on 4 vCPUs (AMD EPYC).", "phonopy, phonon density of states from given force constants (8 atoms): 2 s on 4 vCPUs (AMD EPYC).", "phonopy, phonon dispersion from given force constants (8 atoms): 2 s on 4 vCPUs (AMD EPYC).", "Together these used 34 vCPU-hours."]}}